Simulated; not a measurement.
{"material": "amorphous Ta₀.₉Hf₀.₁O₂.₄₅ on GaN", "family": "amorphous insulators on GaN and silicon carbide", "design": {"channel": "GaN", "host": "Ta", "guest": "Hf", "share": 0.1, "nitrogen": 0}, "what": "one periodic stack of amorphous Ta₀.₉Hf₀.₁O₂.₄₅ and GaN(0001), with two interfaces", "formula": "Ga120Hf3Ta26H18N120O80", "method": "Quenched from the melt with the learned potential PET-MAD, and partly relaxed in r²SCAN with the channel's inner planes held. The barriers use this stack's line-up, HSE06 edges for the channel, and dielectric-dependent PBE0 edges for the vibrating glass. The channel is two mirrored halves, whose backs are capped with hydrogen and face each other across a gap.", "check_against_measurements": {"summary": "Barriers for holes were compared with 18 photoemission values from three groups, mostly of simple oxides on GaN. A change of insulator within one group's values was 0.63 eV off, against 1.03 eV for predicting no change, but among the metal oxides alone it was hardly better than predicting no change. Barriers for electrons failed the same check (1.6 eV off, no better than no change), and oxynitrides, the interface's own dipole and the other properties are unchecked.", "properties": {"barrier for holes": {"bar": "missed, with an error in a change of 0.63 eV, where 0.5 was allowed and predicting no change gives 1.03", "least_change_taken_as_resolved": "0.65 eV"}}, "failed": {"barrier for electrons": "an error in a change of 1.63 eV, against a bar of 0.50 and 1.60 for predicting no change"}}, "known_limit": "Against 12 measured cases on GaN and SiC, ten of this method's conduction edges were within about 0.8 eV, as often high as low. MgO's was about 3 eV too low, and that of an oxide of Al and Ti 1.5 eV too high. So a change in the barrier for electrons between insulators was no better than predicting none.", "caveats": ["By our own rule, a cell is partly crystallised if its cations' strongest Bragg peak is over half a perfect crystal's. Glassy ones have 0.15 to 0.4 of it, and some lie between.", "The hybrid's gaps of these glasses can miss those of real films by about 2 eV either way. Silica's is 9.9 eV against a measured 8.9 (Afanas'ev and Stesmans, 2000), and MgO's barriers on GaN are 2.3 eV for holes and 0.1 for electrons, against a measured 1.2 and 2.8 (Supardan and colleagues, 2019)."], "against_photoemission": "This very pair wasn't compared. In the check's Ta₂O₅ on GaN, the insulator's conduction edge over the channel's valence edge is 0.78 eV above one group's measured value, and the barrier for holes is 0.44 eV above one group's measured value. This design may miss by another amount.", "quench_ps": 13.8, "partly_crystallised": false, "strongest_bragg_peak_of_the_cations": 0.318, "barriers_ev": {"electrons": 1.368, "holes": 1.098}, "r2scan_gap_at_one_k_point_ev": 2.411, "largest_force_left_ev_angstrom": 0.203, "structure_from_learned_potential": {"lattice_angstrom": [[9.567, 5.524, 0.0], [-9.567, 5.524, 0.0], [0.0, 0.0, 47.193]], "sites_fractional": [["Ga", 0.9955, 0.4929, 0.5953], ["Ga", 0.1637, 0.8352, 0.5942], ["Ga", 0.9965, 0.9998, 0.5942], ["Ga", 0.169, 0.3352, 0.5945], ["Ga", 0.3364, 0.6672, 0.5932], ["Ga", 0.3339, 0.1664, 0.5959], ["Ga", 0.5031, 0.5005, 0.5928], ["Ga", 0.6644, 0.8319, 0.5935], ["Ga", 0.4952, 0.9971, 0.5948], ["Ga", 0.6668, 0.3324, 0.5956], ["Ga", 0.8353, 0.6684, 0.5922], ["Ga", 0.8286, 0.1617, 0.5924], ["N", 0.164, 0.6639, 0.5829], ["N", 0.3316, 0.9991, 0.5807], ["N", 0.1667, 0.1671, 0.5821], ["N", 0.3345, 0.5001, 0.5799], ["N", 0.4994, 0.8346, 0.5801], ["N", 0.5013, 0.3321, 0.5814], ["N", 0.6679, 0.6679, 0.5803], ["N", 0.8302, 0.9976, 0.5796], ["N", 0.6616, 0.1638, 0.581], ["N", 0.8327, 0.498, 0.5809], ["N", 0.0006, 0.837, 0.5797], ["N", 0.9996, 0.3289, 0.5809], ["Ga", 0.166, 0.6663, 0.5402], ["Ga", 0.3333, 0.0002, 0.5397], ["Ga", 0.167, 0.1667, 0.5402], ["Ga", 0.3334, 0.4999, 0.5391], ["Ga", 0.5002, 0.8341, 0.5392], ["Ga", 0.5003, 0.3325, 0.5399], ["Ga", 0.6669, 0.6671, 0.5391], ["Ga", 0.8331, 0.9996, 0.5389], ["Ga", 0.6653, 0.1661, 0.5396], ["Ga", 0.833, 0.4991, 0.5396], ["Ga", 0.0005, 0.8344, 0.539], ["Ga", 0.0004, 0.3329, 0.5395], ["N", 0.0, 0.5, 0.5259], ["N", 0.1667, 0.8333, 0.5259], ["N", 0.0, 0.0, 0.5259], ["N", 0.1667, 0.3333, 0.5259], ["N", 0.3333, 0.6667, 0.5259], ["N", 0.3333, 0.1667, 0.5259], ["N", 0.5, 0.5, 0.5259], ["N", 0.6667, 0.8333, 0.5259], ["N", 0.5, 0.0, 0.5259], ["N", 0.6667, 0.3333, 0.5259], ["N", 0.8333, 0.6667, 0.5259], ["N", 0.8333, 0.1667, 0.5259], ["Ga", 0.0, 0.5, 0.4845], ["Ga", 0.1667, 0.8333, 0.4845], ["Ga", 0.0, 0.0, 0.4845], ["Ga", 0.1667, 0.3333, 0.4845], ["Ga", 0.3333, 0.6667, 0.4845], ["Ga", 0.3333, 0.1667, 0.4845], ["Ga", 0.5, 0.5, 0.4845], ["Ga", 0.6667, 0.8333, 0.4845], ["Ga", 0.5, 0.0, 0.4845], ["Ga", 0.6667, 0.3333, 0.4845], ["Ga", 0.8333, 0.6667, 0.4845], ["Ga", 0.8333, 0.1667, 0.4845], ["N", 0.1667, 0.6667, 0.4709], ["N", 0.3333, 1.0, 0.4709], ["N", 0.1667, 0.1667, 0.4709], ["N", 0.3333, 0.5, 0.4709], ["N", 0.5, 0.8333, 0.4709], ["N", 0.5, 0.3333, 0.4709], ["N", 0.6667, 0.6667, 0.4709], ["N", 0.8333, 1.0, 0.4709], ["N", 0.6667, 0.1667, 0.4709], ["N", 0.8333, 0.5, 0.4709], ["N", 0.0, 0.8333, 0.4709], ["N", 1.0, 0.3333, 0.4709], ["Ga", 0.1667, 0.6667, 0.4294], ["Ga", 0.3333, 1.0, 0.4294], ["Ga", 0.1667, 0.1667, 0.4294], ["Ga", 0.3333, 0.5, 0.4294], ["Ga", 0.5, 0.8333, 0.4294], ["Ga", 0.5, 0.3333, 0.4294], ["Ga", 0.6667, 0.6667, 0.4294], ["Ga", 0.8333, 1.0, 0.4294], ["Ga", 0.6667, 0.1667, 0.4294], ["Ga", 0.8333, 0.5, 0.4294], ["Ga", 0.0, 0.8333, 0.4294], ["Ga", 1.0, 0.3333, 0.4294], ["N", 0.0, 0.5, 0.4159], ["N", 0.1667, 0.8333, 0.4159], ["N", 0.0, 0.0, 0.4159], ["N", 0.1667, 0.3333, 0.4159], ["N", 0.3333, 0.6667, 0.4159], ["N", 0.3333, 0.1667, 0.4159], ["N", 0.5, 0.5, 0.4159], ["N", 0.6667, 0.8333, 0.4159], ["N", 0.5, 0.0, 0.4159], ["N", 0.6667, 0.3333, 0.4159], ["N", 0.8333, 0.6667, 0.4159], ["N", 0.8333, 0.1667, 0.4159], ["Ga", 0.0, 0.5, 0.3744], ["Ga", 0.1667, 0.8333, 0.3744], ["Ga", 0.0, 0.0, 0.3744], ["Ga", 0.1667, 0.3333, 0.3744], ["Ga", 0.3333, 0.6667, 0.3744], ["Ga", 0.3333, 0.1667, 0.3744], ["Ga", 0.5, 0.5, 0.3744], ["Ga", 0.6667, 0.8333, 0.3744], ["Ga", 0.5, 0.0, 0.3744], ["Ga", 0.6667, 0.3333, 0.3744], ["Ga", 0.8333, 0.6667, 0.3744], ["Ga", 0.8333, 0.1667, 0.3744], ["N", 0.1667, 0.6667, 0.3608], ["N", 0.3333, 1.0, 0.3608], ["N", 0.1667, 0.1667, 0.3608], ["N", 0.3333, 0.5, 0.3608], ["N", 0.5, 0.8333, 0.3608], ["N", 0.5, 0.3333, 0.3608], ["N", 0.6667, 0.6667, 0.3608], ["N", 0.8333, 1.0, 0.3608], ["N", 0.6667, 0.1667, 0.3608], ["N", 0.8333, 0.5, 0.3608], ["N", 0.0, 0.8333, 0.3608], ["N", 1.0, 0.3333, 0.3608], ["H", 0.3333, 1.0, 0.3392], ["H", 0.1667, 0.1667, 0.3392], ["H", 0.3333, 0.5, 0.3392], ["H", 0.5, 0.8333, 0.3392], ["H", 0.6667, 0.6667, 0.3392], ["H", 0.6667, 0.1667, 0.3392], ["H", 0.8333, 0.5, 0.3392], ["H", 0.0, 0.8333, 0.3392], ["H", 1.0, 0.3333, 0.3392], ["Ga", 0.0042, 0.5073, 0.9983], ["Ga", 0.1691, 0.8354, 0.0004], ["Ga", 0.0002, 0.0012, 0.0028], ["Ga", 0.1676, 0.3356, 0.0024], ["Ga", 0.3376, 0.6724, 0.0026], ["Ga", 0.3351, 0.1672, 0.0022], ["Ga", 0.506, 0.5068, 0.0022], ["Ga", 0.6689, 0.8376, 0.9999], ["Ga", 0.4998, 0.0023, 0.9975], ["Ga", 0.6704, 0.334, 0.9989], ["Ga", 0.8335, 0.6688, 0.0001], ["Ga", 0.8295, 0.166, 0.0001], ["N", 0.1682, 0.669, 0.0147], ["N", 0.3353, 0.0023, 0.014], ["N", 0.1692, 0.1691, 0.0148], ["N", 0.3366, 0.5034, 0.0145], ["N", 0.5049, 0.8406, 0.0137], ["N", 0.5039, 0.3369, 0.0132], ["N", 0.6686, 0.6715, 0.0145], ["N", 0.833, 0.0029, 0.0148], ["N", 0.6652, 0.1671, 0.0137], ["N", 0.8354, 0.502, 0.0127], ["N", 0.0011, 0.8334, 0.0137], ["N", 0.9988, 0.3358, 0.0122], ["Ga", 0.1663, 0.6667, 0.0553], ["Ga", 0.3342, 0.9996, 0.055], ["Ga", 0.1671, 0.1668, 0.0558], ["Ga", 0.3341, 0.5008, 0.0557], ["Ga", 0.5016, 0.8356, 0.0548], ["Ga", 0.5014, 0.3338, 0.055], ["Ga", 0.6674, 0.668, 0.0554], ["Ga", 0.8325, 0.0003, 0.0554], ["Ga", 0.6658, 0.1661, 0.0546], ["Ga", 0.8337, 0.4999, 0.0543], ["Ga", 0.0003, 0.8327, 0.0551], ["Ga", 0.9989, 0.3337, 0.0545], ["N", 0.0, 0.5, 0.0686], ["N", 0.1667, 0.8333, 0.0686], ["N", 0.0, 0.0, 0.0686], ["N", 0.1667, 0.3333, 0.0686], ["N", 0.3333, 0.6667, 0.0686], ["N", 0.3333, 0.1667, 0.0686], ["N", 0.5, 0.5, 0.0686], ["N", 0.6667, 0.8333, 0.0686], ["N", 0.5, 0.0, 0.0686], ["N", 0.6667, 0.3333, 0.0686], ["N", 0.8333, 0.6667, 0.0686], ["N", 0.8333, 0.1667, 0.0686], ["Ga", 0.0, 0.5, 0.1101], ["Ga", 0.1667, 0.8333, 0.1101], ["Ga", 0.0, 0.0, 0.1101], ["Ga", 0.1667, 0.3333, 0.1101], ["Ga", 0.3333, 0.6667, 0.1101], ["Ga", 0.3333, 0.1667, 0.1101], ["Ga", 0.5, 0.5, 0.1101], ["Ga", 0.6667, 0.8333, 0.1101], ["Ga", 0.5, 0.0, 0.1101], ["Ga", 0.6667, 0.3333, 0.1101], ["Ga", 0.8333, 0.6667, 0.1101], ["Ga", 0.8333, 0.1667, 0.1101], ["N", 0.1667, 0.6667, 0.1236], ["N", 0.3333, 1.0, 0.1236], ["N", 0.1667, 0.1667, 0.1236], ["N", 0.3333, 0.5, 0.1236], ["N", 0.5, 0.8333, 0.1236], ["N", 0.5, 0.3333, 0.1236], ["N", 0.6667, 0.6667, 0.1236], ["N", 0.8333, 1.0, 0.1236], ["N", 0.6667, 0.1667, 0.1236], ["N", 0.8333, 0.5, 0.1236], ["N", 0.0, 0.8333, 0.1236], ["N", 1.0, 0.3333, 0.1236], ["Ga", 0.1667, 0.6667, 0.1651], ["Ga", 0.3333, 1.0, 0.1651], ["Ga", 0.1667, 0.1667, 0.1651], ["Ga", 0.3333, 0.5, 0.1651], ["Ga", 0.5, 0.8333, 0.1651], ["Ga", 0.5, 0.3333, 0.1651], ["Ga", 0.6667, 0.6667, 0.1651], ["Ga", 0.8333, 1.0, 0.1651], ["Ga", 0.6667, 0.1667, 0.1651], ["Ga", 0.8333, 0.5, 0.1651], ["Ga", 0.0, 0.8333, 0.1651], ["Ga", 1.0, 0.3333, 0.1651], ["N", 0.0, 0.5, 0.1787], ["N", 0.1667, 0.8333, 0.1787], ["N", 0.0, 0.0, 0.1787], ["N", 0.1667, 0.3333, 0.1787], ["N", 0.3333, 0.6667, 0.1787], ["N", 0.3333, 0.1667, 0.1787], ["N", 0.5, 0.5, 0.1787], ["N", 0.6667, 0.8333, 0.1787], ["N", 0.5, 0.0, 0.1787], ["N", 0.6667, 0.3333, 0.1787], ["N", 0.8333, 0.6667, 0.1787], ["N", 0.8333, 0.1667, 0.1787], ["Ga", 0.0, 0.5, 0.2201], ["Ga", 0.1667, 0.8333, 0.2201], ["Ga", 0.0, 0.0, 0.2201], ["Ga", 0.1667, 0.3333, 0.2201], ["Ga", 0.3333, 0.6667, 0.2201], ["Ga", 0.3333, 0.1667, 0.2201], ["Ga", 0.5, 0.5, 0.2201], ["Ga", 0.6667, 0.8333, 0.2201], ["Ga", 0.5, 0.0, 0.2201], ["Ga", 0.6667, 0.3333, 0.2201], ["Ga", 0.8333, 0.6667, 0.2201], ["Ga", 0.8333, 0.1667, 0.2201], ["N", 0.1667, 0.6667, 0.2337], ["N", 0.3333, 1.0, 0.2337], ["N", 0.1667, 0.1667, 0.2337], ["N", 0.3333, 0.5, 0.2337], ["N", 0.5, 0.8333, 0.2337], ["N", 0.5, 0.3333, 0.2337], ["N", 0.6667, 0.6667, 0.2337], ["N", 0.8333, 1.0, 0.2337], ["N", 0.6667, 0.1667, 0.2337], ["N", 0.8333, 0.5, 0.2337], ["N", 0.0, 0.8333, 0.2337], ["N", 1.0, 0.3333, 0.2337], ["H", 0.3333, 1.0, 0.2553], ["H", 0.1667, 0.1667, 0.2553], ["H", 0.3333, 0.5, 0.2553], ["H", 0.5, 0.8333, 0.2553], ["H", 0.6667, 0.6667, 0.2553], ["H", 0.6667, 0.1667, 0.2553], ["H", 0.8333, 0.5, 0.2553], ["H", 0.0, 0.8333, 0.2553], ["H", 1.0, 0.3333, 0.2553], ["Ta", 0.7668, 0.0272, 0.8717], ["O", 0.6572, 0.8484, 0.6326], ["O", 0.4523, 0.525, 0.8567], ["O", 0.324, 0.6239, 0.6813], ["O", 0.7997, 0.6653, 0.9622], ["Ta", 0.8207, 0.2984, 0.6548], ["O", 0.7264, 0.0432, 0.9112], ["O", 0.1683, 0.3537, 0.8725], ["O", 0.951, 0.0431, 0.8693], ["Ta", 0.3651, 0.5031, 0.6528], ["O", 0.0412, 0.5509, 0.9604], ["O", 0.3206, 0.9415, 0.8473], ["O", 0.8338, 0.6297, 0.6854], ["O", 0.189, 0.0627, 0.9098], ["O", 0.6958, 0.2504, 0.6885], ["O", 0.522, 0.6123, 0.9064], ["O", 0.6882, 0.3176, 0.6342], ["O", 0.3486, 0.6974, 0.8707], ["O", 0.9537, 0.0018, 0.632], ["O", 0.8488, 0.5248, 0.7347], ["O", 0.1456, 0.1589, 0.7072], ["Ta", 0.9827, 0.7367, 0.6608], ["O", 0.3776, 0.674, 0.632], ["O", 0.1929, 0.844, 0.9621], ["Ta", 0.6209, 0.555, 0.8748], ["O", 0.2646, 0.8219, 0.9133], ["O", 0.8237, 0.1897, 0.8529], ["O", 0.5408, 0.189, 0.831], ["O", 0.685, 0.8382, 0.9608], ["O", 0.3747, 0.1243, 0.695], ["Ta", 0.0015, 0.7155, 0.7501], ["Ta", 0.22, 0.8252, 0.8108], ["Ta", 0.9748, 0.2398, 0.715], ["O", 0.9032, 0.1668, 0.6786], ["Ta", 0.8648, 0.0259, 0.9391], ["O", 0.2287, 0.5484, 0.9166], ["Ta", 0.3237, 0.5201, 0.8851], ["O", 0.3549, 0.3929, 0.6839], ["O", 0.0974, 0.9111, 0.6825], ["Hf", 0.3081, 0.0005, 0.9317], ["O", 0.508, 0.5063, 0.9607], ["Hf", 0.301, 0.0019, 0.6595], ["O", 0.3375, 0.1819, 0.9616], ["Hf", 0.6905, 0.2668, 0.8624], ["O", 0.8128, 0.8602, 0.9161], ["O", 0.1431, 0.4116, 0.7194], ["Ta", 0.8457, 0.5917, 0.822], ["O", 0.1565, 0.7462, 0.7752], ["Ta", 0.6851, 0.6046, 0.7124], ["O", 0.7389, 0.5956, 0.9077], ["Ta", 0.9985, 0.9581, 0.7152], ["O", 0.0143, 0.1652, 0.9182], ["Ta", 0.7298, 0.3393, 0.724], ["O", 0.5757, 0.0421, 0.8704], ["O", 0.6332, 0.9421, 0.6787], ["O", 0.2493, 0.0041, 0.8004], ["O", 0.8578, 0.7675, 0.7312], ["Ta", 0.449, 0.868, 0.8522], ["Ta", 0.3472, 0.3449, 0.9461], ["O", 0.7983, 0.1379, 0.9607], ["Ta", 0.3473, 0.2612, 0.7095], ["O", 0.8437, 0.2599, 0.7367], ["O", 0.9848, 0.0154, 0.965], ["Ta", 0.1301, 0.1645, 0.8861], ["Ta", 0.5379, 0.3904, 0.773], ["O", 0.5821, 0.6505, 0.6914], ["O", 0.6321, 0.8677, 0.8515], ["O", 0.7971, 0.1398, 0.6322], ["O", 0.35, 0.871, 0.6825], ["O", 0.2516, 0.164, 0.8559], ["O", 0.755, 0.2957, 0.9032], ["O", 0.5089, 0.512, 0.6319], ["O", 0.6825, 0.3158, 0.9604], ["O", 0.599, 0.5553, 0.752], ["O", 0.8335, 0.4384, 0.8397], ["O", 0.5888, 0.4002, 0.709], ["O", 0.9035, 0.6777, 0.784], ["O", 0.1023, 0.9131, 0.7416], ["O", 0.9648, 0.4342, 0.6327], ["O", 0.3697, 0.2926, 0.7482], ["O", 0.8612, 0.8994, 0.6847], ["O", 0.2032, 0.3479, 0.9636], ["Ta", 0.6565, 0.1803, 0.9338], ["O", 0.4923, 0.0249, 0.9591], ["O", 0.0516, 0.7111, 0.8295], ["Ta", 0.3591, 0.1479, 0.8272], ["O", 0.9556, 0.4055, 0.6897], ["O", 0.7677, 0.6628, 0.8481], ["O", 0.3491, 0.6975, 0.9642], ["O", 0.2078, 0.3788, 0.6333], ["Ta", 0.6911, 0.6892, 0.9355], ["Ta", 0.4638, 0.8329, 0.6611], ["O", 0.9273, 0.0662, 0.7335], ["O", 0.0832, 0.6447, 0.667], ["O", 0.6721, 0.4764, 0.8023], ["Ta", 0.2066, 0.6742, 0.9408], ["O", 0.8645, 0.6857, 0.6301], ["O", 0.1179, 0.6668, 0.7249], ["O", 0.3995, 0.2986, 0.8029], ["O", 0.3394, 0.1545, 0.634], ["O", 0.6103, 0.2809, 0.7565], ["O", 0.1497, 0.8547, 0.6329], ["Ta", 0.1393, 0.5658, 0.697], ["O", 0.3823, 0.8024, 0.8144], ["Ta", 0.8091, 0.9828, 0.6559], ["O", 0.5876, 0.3789, 0.8711], ["O", 0.4897, 0.1421, 0.915], ["O", 0.4534, 0.9624, 0.6343], ["O", 0.3231, 0.3461, 0.9077]]}, "structure_after_r2scan": {"lattice_angstrom": [[9.567, 5.524, 0.0], [-9.567, 5.524, 0.0], [0.0, 0.0, 47.193]], "sites_fractional": [["Ga", 0.9947, 0.4912, 0.5957], ["Ga", 0.1633, 0.8336, 0.5943], ["Ga", 0.9956, 0.9975, 0.5944], ["Ga", 0.1668, 0.3322, 0.5941], ["Ga", 0.336, 0.6657, 0.5931], ["Ga", 0.3332, 0.1643, 0.5957], ["Ga", 0.5022, 0.499, 0.5929], ["Ga", 0.6646, 0.8309, 0.5942], ["Ga", 0.4948, 0.9948, 0.5947], ["Ga", 0.6661, 0.3301, 0.5954], ["Ga", 0.835, 0.666, 0.5925], ["Ga", 0.8281, 0.1599, 0.5926], ["N", 0.1634, 0.6622, 0.5829], ["N", 0.3316, 0.9973, 0.5806], ["N", 0.1656, 0.1647, 0.5819], ["N", 0.3333, 0.498, 0.5799], ["N", 0.4997, 0.8328, 0.5802], ["N", 0.5009, 0.3309, 0.5814], ["N", 0.6678, 0.6667, 0.5806], ["N", 0.8297, 0.9963, 0.5797], ["N", 0.6613, 0.1616, 0.581], ["N", 0.8323, 0.4958, 0.5808], ["N", 0.9998, 0.8351, 0.5798], ["N", 0.9982, 0.3275, 0.5809], ["Ga", 0.1658, 0.666, 0.5403], ["Ga", 0.3334, 0.9999, 0.5397], ["Ga", 0.1667, 0.1663, 0.5401], ["Ga", 0.3332, 0.4996, 0.5391], ["Ga", 0.5005, 0.8341, 0.5393], ["Ga", 0.5003, 0.3325, 0.5399], ["Ga", 0.667, 0.6672, 0.5393], ["Ga", 0.833, 0.9994, 0.5391], ["Ga", 0.6653, 0.1659, 0.5397], ["Ga", 0.8331, 0.4989, 0.5397], ["Ga", 0.0004, 0.8343, 0.5392], ["Ga", 0.0001, 0.3328, 0.5395], ["N", 0.0, 0.5, 0.5259], ["N", 0.1667, 0.8333, 0.5259], ["N", 0.0, 0.0, 0.5259], ["N", 0.1667, 0.3333, 0.5259], ["N", 0.3333, 0.6667, 0.5259], ["N", 0.3333, 0.1667, 0.5259], ["N", 0.5, 0.5, 0.5259], ["N", 0.6667, 0.8333, 0.5259], ["N", 0.5, 0.0, 0.5259], ["N", 0.6667, 0.3333, 0.5259], ["N", 0.8333, 0.6667, 0.5259], ["N", 0.8333, 0.1667, 0.5259], ["Ga", 0.0, 0.5, 0.4845], ["Ga", 0.1667, 0.8333, 0.4845], ["Ga", 0.0, 0.0, 0.4845], ["Ga", 0.1667, 0.3333, 0.4845], ["Ga", 0.3333, 0.6667, 0.4845], ["Ga", 0.3333, 0.1667, 0.4845], ["Ga", 0.5, 0.5, 0.4845], ["Ga", 0.6667, 0.8333, 0.4845], ["Ga", 0.5, 0.0, 0.4845], ["Ga", 0.6667, 0.3333, 0.4845], ["Ga", 0.8333, 0.6667, 0.4845], ["Ga", 0.8333, 0.1667, 0.4845], ["N", 0.1667, 0.6667, 0.4709], ["N", 0.3333, 1.0, 0.4709], ["N", 0.1667, 0.1667, 0.4709], ["N", 0.3333, 0.5, 0.4709], ["N", 0.5, 0.8333, 0.4709], ["N", 0.5, 0.3333, 0.4709], ["N", 0.6667, 0.6667, 0.4709], ["N", 0.8333, 1.0, 0.4709], ["N", 0.6667, 0.1667, 0.4709], ["N", 0.8333, 0.5, 0.4709], ["N", 0.0, 0.8333, 0.4709], ["N", 1.0, 0.3333, 0.4709], ["Ga", 0.1667, 0.6667, 0.4294], ["Ga", 0.3333, 1.0, 0.4294], ["Ga", 0.1667, 0.1667, 0.4294], ["Ga", 0.3333, 0.5, 0.4294], ["Ga", 0.5, 0.8333, 0.4294], ["Ga", 0.5, 0.3333, 0.4294], ["Ga", 0.6667, 0.6667, 0.4294], ["Ga", 0.8333, 1.0, 0.4294], ["Ga", 0.6667, 0.1667, 0.4294], ["Ga", 0.8333, 0.5, 0.4294], ["Ga", 0.0, 0.8333, 0.4294], ["Ga", 1.0, 0.3333, 0.4294], ["N", 0.0, 0.5, 0.4159], ["N", 0.1667, 0.8333, 0.4159], ["N", 0.0, 0.0, 0.4159], ["N", 0.1667, 0.3333, 0.4159], ["N", 0.3333, 0.6667, 0.4159], ["N", 0.3333, 0.1667, 0.4159], ["N", 0.5, 0.5, 0.4159], ["N", 0.6667, 0.8333, 0.4159], ["N", 0.5, 0.0, 0.4159], ["N", 0.6667, 0.3333, 0.4159], ["N", 0.8333, 0.6667, 0.4159], ["N", 0.8333, 0.1667, 0.4159], ["Ga", 0.0, 0.5, 0.3744], ["Ga", 0.1667, 0.8333, 0.3744], ["Ga", 0.0, 0.0, 0.3744], ["Ga", 0.1667, 0.3333, 0.3744], ["Ga", 0.3333, 0.6667, 0.3744], ["Ga", 0.3333, 0.1667, 0.3744], ["Ga", 0.5, 0.5, 0.3744], ["Ga", 0.6667, 0.8333, 0.3744], ["Ga", 0.5, 0.0, 0.3744], ["Ga", 0.6667, 0.3333, 0.3744], ["Ga", 0.8333, 0.6667, 0.3744], ["Ga", 0.8333, 0.1667, 0.3744], ["N", 0.1667, 0.6667, 0.3608], ["N", 0.3333, 1.0, 0.3608], ["N", 0.1667, 0.1667, 0.3608], ["N", 0.3333, 0.5, 0.3608], ["N", 0.5, 0.8333, 0.3608], ["N", 0.5, 0.3333, 0.3608], ["N", 0.6667, 0.6667, 0.3608], ["N", 0.8333, 1.0, 0.3608], ["N", 0.6667, 0.1667, 0.3608], ["N", 0.8333, 0.5, 0.3608], ["N", 0.0, 0.8333, 0.3608], ["N", 1.0, 0.3333, 0.3608], ["H", 0.3333, 1.0, 0.3392], ["H", 0.1667, 0.1667, 0.3392], ["H", 0.3333, 0.5, 0.3392], ["H", 0.5, 0.8333, 0.3392], ["H", 0.6667, 0.6667, 0.3392], ["H", 0.6667, 0.1667, 0.3392], ["H", 0.8333, 0.5, 0.3392], ["H", 0.0, 0.8333, 0.3392], ["H", 1.0, 0.3333, 0.3392], ["Ga", 0.0042, 0.5068, 0.9983], ["Ga", 0.1686, 0.8343, 0.9999], ["Ga", 0.0001, 0.0017, 0.0016], ["Ga", 0.1688, 0.3362, 0.0019], ["Ga", 0.337, 0.6718, 0.0021], ["Ga", 0.3349, 0.1682, 0.0012], ["Ga", 0.5055, 0.506, 0.0025], ["Ga", 0.6685, 0.8362, 0.0005], ["Ga", 0.4989, 0.0027, 0.9978], ["Ga", 0.6696, 0.3334, 0.9987], ["Ga", 0.8329, 0.6684, 0.9995], ["Ga", 0.8296, 0.1666, 0.0007], ["N", 0.1685, 0.669, 0.0146], ["N", 0.3339, 0.0028, 0.0136], ["N", 0.1687, 0.1689, 0.0142], ["N", 0.3366, 0.5037, 0.0145], ["N", 0.504, 0.8398, 0.0135], ["N", 0.5033, 0.336, 0.0132], ["N", 0.669, 0.6708, 0.0147], ["N", 0.8334, 0.0025, 0.0147], ["N", 0.6647, 0.167, 0.0139], ["N", 0.8352, 0.502, 0.0124], ["N", 0.0007, 0.8337, 0.0131], ["N", 0.0001, 0.336, 0.0122], ["Ga", 0.1664, 0.6668, 0.0552], ["Ga", 0.3338, 1.0, 0.0548], ["Ga", 0.167, 0.1667, 0.0554], ["Ga", 0.3339, 0.5009, 0.0556], ["Ga", 0.5012, 0.8354, 0.0548], ["Ga", 0.501, 0.3334, 0.0549], ["Ga", 0.6676, 0.6679, 0.0555], ["Ga", 0.8329, 0.0003, 0.0554], ["Ga", 0.6656, 0.1662, 0.0547], ["Ga", 0.8337, 0.5001, 0.0542], ["Ga", 0.0002, 0.8329, 0.0547], ["Ga", 0.9994, 0.334, 0.0545], ["N", 0.0, 0.5, 0.0686], ["N", 0.1667, 0.8333, 0.0686], ["N", 0.0, 0.0, 0.0686], ["N", 0.1667, 0.3333, 0.0686], ["N", 0.3333, 0.6667, 0.0686], ["N", 0.3333, 0.1667, 0.0686], ["N", 0.5, 0.5, 0.0686], ["N", 0.6667, 0.8333, 0.0686], ["N", 0.5, 0.0, 0.0686], ["N", 0.6667, 0.3333, 0.0686], ["N", 0.8333, 0.6667, 0.0686], ["N", 0.8333, 0.1667, 0.0686], ["Ga", 0.0, 0.5, 0.1101], ["Ga", 0.1667, 0.8333, 0.1101], ["Ga", 0.0, 0.0, 0.1101], ["Ga", 0.1667, 0.3333, 0.1101], ["Ga", 0.3333, 0.6667, 0.1101], ["Ga", 0.3333, 0.1667, 0.1101], ["Ga", 0.5, 0.5, 0.1101], ["Ga", 0.6667, 0.8333, 0.1101], ["Ga", 0.5, 0.0, 0.1101], ["Ga", 0.6667, 0.3333, 0.1101], ["Ga", 0.8333, 0.6667, 0.1101], ["Ga", 0.8333, 0.1667, 0.1101], ["N", 0.1667, 0.6667, 0.1236], ["N", 0.3333, 1.0, 0.1236], ["N", 0.1667, 0.1667, 0.1236], ["N", 0.3333, 0.5, 0.1236], ["N", 0.5, 0.8333, 0.1236], ["N", 0.5, 0.3333, 0.1236], ["N", 0.6667, 0.6667, 0.1236], ["N", 0.8333, 1.0, 0.1236], ["N", 0.6667, 0.1667, 0.1236], ["N", 0.8333, 0.5, 0.1236], ["N", 0.0, 0.8333, 0.1236], ["N", 1.0, 0.3333, 0.1236], ["Ga", 0.1667, 0.6667, 0.1651], ["Ga", 0.3333, 1.0, 0.1651], ["Ga", 0.1667, 0.1667, 0.1651], ["Ga", 0.3333, 0.5, 0.1651], ["Ga", 0.5, 0.8333, 0.1651], ["Ga", 0.5, 0.3333, 0.1651], ["Ga", 0.6667, 0.6667, 0.1651], ["Ga", 0.8333, 1.0, 0.1651], ["Ga", 0.6667, 0.1667, 0.1651], ["Ga", 0.8333, 0.5, 0.1651], ["Ga", 0.0, 0.8333, 0.1651], ["Ga", 1.0, 0.3333, 0.1651], ["N", 0.0, 0.5, 0.1787], ["N", 0.1667, 0.8333, 0.1787], ["N", 0.0, 0.0, 0.1787], ["N", 0.1667, 0.3333, 0.1787], ["N", 0.3333, 0.6667, 0.1787], ["N", 0.3333, 0.1667, 0.1787], ["N", 0.5, 0.5, 0.1787], ["N", 0.6667, 0.8333, 0.1787], ["N", 0.5, 0.0, 0.1787], ["N", 0.6667, 0.3333, 0.1787], ["N", 0.8333, 0.6667, 0.1787], ["N", 0.8333, 0.1667, 0.1787], ["Ga", 0.0, 0.5, 0.2201], ["Ga", 0.1667, 0.8333, 0.2201], ["Ga", 0.0, 0.0, 0.2201], ["Ga", 0.1667, 0.3333, 0.2201], ["Ga", 0.3333, 0.6667, 0.2201], ["Ga", 0.3333, 0.1667, 0.2201], ["Ga", 0.5, 0.5, 0.2201], ["Ga", 0.6667, 0.8333, 0.2201], ["Ga", 0.5, 0.0, 0.2201], ["Ga", 0.6667, 0.3333, 0.2201], ["Ga", 0.8333, 0.6667, 0.2201], ["Ga", 0.8333, 0.1667, 0.2201], ["N", 0.1667, 0.6667, 0.2337], ["N", 0.3333, 1.0, 0.2337], ["N", 0.1667, 0.1667, 0.2337], ["N", 0.3333, 0.5, 0.2337], ["N", 0.5, 0.8333, 0.2337], ["N", 0.5, 0.3333, 0.2337], ["N", 0.6667, 0.6667, 0.2337], ["N", 0.8333, 1.0, 0.2337], ["N", 0.6667, 0.1667, 0.2337], ["N", 0.8333, 0.5, 0.2337], ["N", 0.0, 0.8333, 0.2337], ["N", 1.0, 0.3333, 0.2337], ["H", 0.3333, 1.0, 0.2553], ["H", 0.1667, 0.1667, 0.2553], ["H", 0.3333, 0.5, 0.2553], ["H", 0.5, 0.8333, 0.2553], ["H", 0.6667, 0.6667, 0.2553], ["H", 0.6667, 0.1667, 0.2553], ["H", 0.8333, 0.5, 0.2553], ["H", 0.0, 0.8333, 0.2553], ["H", 1.0, 0.3333, 0.2553], ["Ta", 0.7676, 0.0046, 0.8777], ["O", 0.6585, 0.8455, 0.6332], ["O", 0.4496, 0.5075, 0.858], ["O", 0.3236, 0.6179, 0.6809], ["O", 0.7989, 0.6666, 0.9615], ["Ta", 0.8192, 0.2948, 0.6549], ["O", 0.699, 0.0304, 0.9152], ["O", 0.1576, 0.3309, 0.8701], ["O", 0.9476, 0.0084, 0.8661], ["Ta", 0.3543, 0.4932, 0.6521], ["O", 0.0406, 0.5439, 0.9603], ["O", 0.3299, 0.9273, 0.8474], ["O", 0.8402, 0.6352, 0.6865], ["O", 0.1701, 0.0353, 0.9089], ["O", 0.6927, 0.2413, 0.6879], ["O", 0.5012, 0.5643, 0.9098], ["O", 0.6867, 0.3113, 0.6338], ["O", 0.3449, 0.6747, 0.8708], ["O", 0.9511, 0.9935, 0.6322], ["O", 0.8564, 0.5288, 0.7361], ["O", 0.1706, 0.1529, 0.7058], ["Ta", 0.9848, 0.7338, 0.6608], ["O", 0.3755, 0.6693, 0.6316], ["O", 0.1888, 0.836, 0.9615], ["Ta", 0.6192, 0.537, 0.8751], ["O", 0.2684, 0.8134, 0.913], ["O", 0.8352, 0.1723, 0.8595], ["O", 0.5484, 0.1782, 0.8321], ["O", 0.6838, 0.8339, 0.9613], ["O", 0.3973, 0.1285, 0.693], ["Ta", 0.0082, 0.7159, 0.7517], ["Ta", 0.2279, 0.8089, 0.8114], ["Ta", 0.9686, 0.2373, 0.7162], ["O", 0.9048, 0.1695, 0.6788], ["Ta", 0.8457, 0.0145, 0.9405], ["O", 0.2208, 0.5319, 0.9162], ["Ta", 0.3085, 0.4908, 0.8847], ["O", 0.364, 0.3958, 0.6835], ["O", 0.1061, 0.9084, 0.6824], ["Hf", 0.3005, 0.9883, 0.931], ["O", 0.5136, 0.5097, 0.9619], ["Hf", 0.3072, 0.0001, 0.6592], ["O", 0.3376, 0.1858, 0.9604], ["Hf", 0.7012, 0.2508, 0.8627], ["O", 0.7778, 0.8528, 0.9135], ["O", 0.1395, 0.4061, 0.7177], ["Ta", 0.8527, 0.5766, 0.8226], ["O", 0.1614, 0.7321, 0.7757], ["Ta", 0.697, 0.613, 0.716], ["O", 0.7452, 0.604, 0.9072], ["Ta", 0.0219, 0.9659, 0.7151], ["O", 0.9716, 0.1298, 0.9121], ["Ta", 0.7401, 0.3446, 0.722], ["O", 0.5827, 0.0255, 0.8699], ["O", 0.6361, 0.9393, 0.679], ["O", 0.2589, 0.9883, 0.8005], ["O", 0.8704, 0.7744, 0.7329], ["Ta", 0.4552, 0.8461, 0.8531], ["Ta", 0.3522, 0.3495, 0.9448], ["O", 0.7972, 0.1385, 0.9617], ["Ta", 0.3719, 0.2661, 0.7081], ["O", 0.8378, 0.2521, 0.7379], ["O", 0.9826, 0.0152, 0.9637], ["Ta", 0.1162, 0.1348, 0.8838], ["Ta", 0.5451, 0.3768, 0.7731], ["O", 0.5955, 0.6655, 0.6969], ["O", 0.6343, 0.843, 0.8566], ["O", 0.8001, 0.1372, 0.6323], ["O", 0.351, 0.8642, 0.6823], ["O", 0.2508, 0.1459, 0.8553], ["O", 0.7518, 0.2891, 0.9041], ["O", 0.5019, 0.5075, 0.6318], ["O", 0.6729, 0.3113, 0.9605], ["O", 0.6057, 0.548, 0.754], ["O", 0.8426, 0.4234, 0.8406], ["O", 0.6004, 0.406, 0.708], ["O", 0.9132, 0.6815, 0.7859], ["O", 0.1161, 0.9124, 0.742], ["O", 0.9645, 0.4319, 0.6331], ["O", 0.3811, 0.2863, 0.747], ["O", 0.8746, 0.9091, 0.686], ["O", 0.2096, 0.3493, 0.9632], ["Ta", 0.6465, 0.1729, 0.9339], ["O", 0.4858, 0.019, 0.9594], ["O", 0.0593, 0.6938, 0.83], ["Ta", 0.3646, 0.13, 0.8279], ["O", 0.9425, 0.4091, 0.6919], ["O", 0.7628, 0.6396, 0.8472], ["O", 0.347, 0.6882, 0.9634], ["O", 0.1967, 0.3667, 0.6332], ["Ta", 0.6792, 0.6767, 0.9355], ["Ta", 0.4661, 0.8271, 0.6613], ["O", 0.9522, 0.0771, 0.7338], ["O", 0.085, 0.641, 0.6663], ["O", 0.6915, 0.4561, 0.8004], ["Ta", 0.2044, 0.6626, 0.9399], ["O", 0.8654, 0.6735, 0.6302], ["O", 0.1232, 0.6675, 0.7247], ["O", 0.4087, 0.2818, 0.803], ["O", 0.3389, 0.1505, 0.6336], ["O", 0.6172, 0.2744, 0.7539], ["O", 0.1512, 0.8527, 0.6328], ["Ta", 0.1383, 0.5646, 0.697], ["O", 0.3897, 0.7844, 0.8153], ["Ta", 0.8123, 0.982, 0.6571], ["O", 0.5923, 0.3645, 0.8728], ["O", 0.4813, 0.133, 0.9142], ["O", 0.4555, 0.9575, 0.6342], ["O", 0.2917, 0.3136, 0.9078]]}, "definitions": "The barrier for holes is the channel's valence edge less the insulator's, and that for electrons is the insulator's conduction edge less the channel's. By our own rule, the glass's valence edge passes over one filled level for every 20 anions, which in oxides usually puts it 0.2 to 0.7 eV under the highest, and with nitrogen can put it further. Its conduction edge passes over up to as many empty levels that are spread over fewer than ten atoms.", "run_times": ["r²SCAN and HSE06 on the channel's crystal (4 atoms): 11 s on 16 vCPUs (Intel Xeon).", "melt, quench and vibrations of the glass with PET-MAD, 6 runs (100 atoms): 1,590 to 1,985 s each on 4 vCPUs (AMD EPYC).", "r²SCAN relaxation of the glass in the DFT code, 6 runs (100 atoms): 165 to 435 s each on 16 vCPUs (AMD EPYC, Intel Xeon).", "levels of the glass in the DFT code, once with HSE06 and twice with dielectric-dependent PBE0, 6 runs (100 atoms): 236 to 501 s each on 16 vCPUs (AMD EPYC).", "melt and quench of the insulator on the channel with PET-MAD, 10 runs (277 atoms): 744 to 1,832 s each on 16 vCPUs (AMD EPYC, Intel Xeon).", "r²SCAN relaxation of the stack in the DFT code, 10 runs (367 atoms): 449 to 983 s each on 16 vCPUs (AMD EPYC, Intel Xeon)."]}